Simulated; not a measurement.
{"formula": "BaGd2Sc2O7", "space_group": "P4_2/mnm", "property": "electronic permittivity and Born charges", "method": {"name": "HSE06 perturbation theory, with the ions held, on the structure from r²SCAN, in its magnetic order and averaged over that order's domains", "program": "dft", "known_error": "In our tests of HSE06 on 15 magnetic insulators, beside four in which it gave no value or didn't finish, the electronic permittivity was typically 6% from the measured one, and no crystal's mean error was much over 10%, except in two compounds of Eu, whose values were 20 and 51% too high."}, "notes": ["The indices and the reflectance, at normal incidence, hold well below the gap and above the vibrations, and the polarisability is by Clausius and Mossotti's relation. A single permittivity is a mean over directions, and the single index and the reflectance follow from the mean electronic permittivity. The principal indices are listed lowest first, and the birefringence is their spread.", "Tensors have x along a and y in the plane of a and b, and a Born tensor is that of the atom at its site's listed position, with a row for each direction of the field. An element's sites are numbered in the structure's order.", "The structure's stability wasn't tested in HSE06.", "The remaining notes are on the crystal's structure and ground state.", "The gap in r²SCAN is typically 20 to 30% too narrow, by our tests.", "r²SCAN can choose the wrong magnetic order, or give one to a crystal that really has none."], "caution": "The crystal's structure or ground state is in some doubt; see the notes after the results.", "values": {"electronic_permittivity": 4.08, "refractive_index": 2.02, "principal_refractive_indices": [2.017, 2.021, 2.021], "birefringence": 0.004, "reflectance_below_the_gap": 0.114, "electronic_polarisability_Å3_per_formula_unit": 20.1, "electronic_permittivity_tensor": [[4.09, 0, 0], [0, 4.09, 0], [0, 0, 4.07]], "born_charges_e": [{"site": "Ba", "mean": 2.76, "tensor": [[2.79, 0.19, 0], [0.19, 2.79, 0], [0, 0, 2.69]]}, {"site": "Gd", "mean": 3.8, "tensor": [[3.76, 0.29, 0.12], [0.29, 3.76, 0.12], [0.03, 0.03, 3.89]]}, {"site": "Sc", "mean": 3.87, "tensor": [[3.93, 0, 0.07], [0, 3.93, 0.07], [-0.11, -0.11, 3.74]]}, {"site": "O1", "mean": -2.7, "tensor": [[-2.8, 0.4, 0], [0.4, -2.8, 0], [0, 0, -2.5]]}, {"site": "O2", "mean": -2.57, "tensor": [[-2.96, -0.41, 0], [-0.41, -2.96, 0], [0, 0, -1.8]]}, {"site": "O3", "mean": -2.59, "tensor": [[-2.09, -0.05, 0], [-0.05, -2.09, 0], [0, 0, -3.57]]}, {"site": "O4", "mean": -2.58, "tensor": [[-2.8, -0.49, 0], [-0.48, -2.99, 0], [0, 0, -1.94]]}, {"site": "O5", "mean": -2.54, "tensor": [[-2.26, 0, -0.41], [0, -2.26, -0.41], [-0.35, -0.35, -3.1]]}]}, "structure": {"cell": {"a": 5.78, "c": 19.909}, "sites": [["Ba", "4f", 0.2387, 0.2387, 0], ["Gd", "8j", 0.2195, 0.2195, 0.1854], ["Sc", "8j", 0.2406, 0.2406, 0.3958], ["O", "4e", 0, 0, 0.0951], ["O", "4e", 0, 0, 0.3667], ["O", "4g", 0.2859, 0.7141, 0], ["O", "8h", 0, 0.5, 0.1171], ["O", "8j", 0.3207, 0.3207, 0.2876]], "relaxed_in": "r²SCAN", "starting_structure": "a calculated one from the Materials Project"}, "ground_state": {"method": "r²SCAN", "program": "dft", "energy_above_hull_meV_per_atom": 0, "magnetic_order": "antiferromagnetic", "kind_of_order_is_decided_in_this_method": false}, "notes_on_the_results": {"notes": ["The remaining notes are on the crystal's structure and ground state.", "The magnetic order is undecided, since the lowest states are too close to rank with confidence.", "The gap depends on the order: in r²SCAN and on the same k-points, another state, with a net moment of 3.5 μB per formula unit, has a gap that is 0.07 eV narrower."]}, "run_times": {"this_property": ["HSE06 single point (48 atoms, 9 k-points, spin-polarised): 64 s on 16 vCPUs (AMD EPYC).", "HSE06 DFPT permittivity and Born charges with their ground state (48 atoms, 9 k-points, further k-points of its own for the field's response, spin-polarised): 23 min on 32 vCPUs (Intel Xeon).", "Together these used 13 vCPU-hours."]}}